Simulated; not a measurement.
{"formula": "Li3N", "space_group": "P6/mmm", "property": "the elastic constants, and the bulk, shear and Young's moduli, in a hybrid", "method": {"name": "small strains in a hybrid, starting from the crystal as relaxed in r²SCANh", "program": "dft", "run_in": "r²SCANh", "as_run": ["The DFT code strained the relaxed crystal in r²SCANh. Its stresses are corrected for a coarse k-mesh by runs of r²SCAN."], "in_general": "The crystal is strained slightly along each independent direction, in the hybrid that relaxed it and its own magnetic order. Each cell's atoms are relaxed on a coarse k-mesh, and r²SCAN's change of stress on a fine one corrects for that, except in a magnetic or correlated insulator, or where a strain nearly closes r²SCAN's gap. The moduli are Hill's means at 0 K. The DFT code relaxes the crystal and each strained cell's atoms, and gives the stresses. Our own scripts combine them and fit the constants."}, "notes": ["The DFT code strained the relaxed crystal in r²SCANh. Its stresses are corrected for a coarse k-mesh by runs of r²SCAN."], "caution": "Some of these results are doubtful; see the notes after them.", "values": {"bulk_modulus_in_GPa": 56, "shear_modulus_in_GPa": 35, "Young's_modulus_in_GPa": 88}, "structure": {"cell": {"a": 3.599, "c": 3.848}, "sites": [["Li", "1a", 0, 0, 0], ["Li", "2d", "1/3", "2/3", 0.5], ["N", "1b", 0, 0, 0.5]], "relaxed_in": "r²SCANh", "starting_structure": "a measured one from the Crystallography Open Database"}, "notes_on_the_results": {"notes": ["Elastic constants in GPa (atoms relaxed under strains of about 1%, x along a and y in the plane of a and b): C₁₁ = 130, C₁₂ = 30.7, C₁₃ = 6.5, C₃₃ = 156, C₄₄ = 17.0.", "A polycrystal, by Hill's mean: bulk modulus 56.0 GPa, shear modulus 35.4 GPa, Young's modulus 87.7 GPa, Poisson's ratio 0.24. The crystal is so anisotropic that the mean is only a rough guide, since Reuss's and Voigt's bounds put the shear modulus between 29.2 and 41.6 GPa.", "Held at the hybrid's lattice and not its own, and with its atoms relaxed, r²SCAN gives a bulk modulus of 55.1 GPa and a shear modulus of 34.2 GPa."]}, "run_times": {"this_calculation": ["r²SCAN relaxation in a fixed cell for the elastic constants, 5 runs (4 atoms, 8×8×8 k-mesh): from 2 s (1 step) to 31 s (15 steps) on 4 vCPUs (Intel Xeon), summing to 64 s.", "r²SCANh relaxation in a fixed cell for the elastic constants, 4 runs (4 atoms, 135 k-points): from 4 s (1 step) to 50 s (6 steps) on 16 vCPUs (AMD EPYC), summing to 1.7 min.", "r²SCAN single point for the elastic constants, 8 runs (4 atoms): from 1 s (135 k-points) to 2 s (8×8×8 k-mesh) on 4 vCPUs (Intel Xeon), summing to 10 s.", "Together these used 33 vCPU-minutes."]}}